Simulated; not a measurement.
{"title": "Mg dissolved in C49 TiSi₂", "series": ["Guests in C49 TiSi₂, between the sites", "Guests in C49 TiSi₂, on the Si site", "Guests in C49 TiSi₂, on the Ti site", "Mg in silicides, between the sites", "Mg in silicides, on a metal's site", "Mg in silicides, on a non-metal's site"], "method": "Plane-wave PAW DFT in our DFT code, in a neutral periodic cell of the ideal crystal, of fixed size, at 0 K, with no zero-point energy or spin–orbit coupling. The learned potential PET-OMat-S 1.0 proposed starting structures, and gives none of the values. r²SCAN relaxed them with quicker settings: a 2×2×2 k-mesh, a smearing of 0.2 eV, coarser grids, larger cores for a host's late metals, and plane waves that fade out around 390 eV. r²SCAN's energies are single points at those structures, on a 5×5×5 mesh (interpolated from a coarser one) with that cutoff at 390 eV and a search for lower electronic and magnetic states, and are extrapolated from a smearing of 0.1 eV to none. PBEsol, RPBE and optB86b-vdW gave single points on the coarse mesh, with spin only where r²SCAN has moments and with those structures stretched to each one's own lattice, and take r²SCAN's correction for the mesh.", "definitions": "A solution energy is that of putting one guest atom in the crystal, and is positive where that costs energy. The guest comes from hexagonal close-packed Mg. A removed host atom goes to a reservoir at either of two limits. Each is where the host meets that pure element (hexagonal close-packed Ti; diamond-cubic Si) or, if that comes first, where the other element's vacancies cost nothing. Each method has its own limits, which are named as in r²SCAN. These are outer bounds, which ignore antisites, the host's other compounds and any that the guest would form. A relaxation volume is by how much the defect would swell the crystal at a fixed shape (which the bulk modulus also assumes), from the cell's pressure. The strain energy is roughly what that swelling would take off the solution energy, and hasn't been taken off. A route's highest saddle includes the making of any vacancy, and so is its activation energy in equilibrium, along its easiest direction. Routes and sites that aren't listed aren't compared, and may be lower.", "known_errors": "These solution energies haven't been checked against measurements. Interstitials' barriers in compounds haven't been checked against measurements. In compounds, activation energies were on average 51% off the measured ones, and 9 of 10 were too high. That misses our mark for the values. In tests, a final mesh 1.6 times as dense moved 9 solution energies by 0.03 eV on average (0.9% of their size, and 0.06 eV at most). Cells of twice the size moved 15 solution energies by 0.05 eV on average (1.4% of their size, and 0.19 eV at most). VASP in our DFT code's place moved 9 solution energies by 0.01 eV on average (0.3% of their size, and 0.03 eV at most).", "host": {"name": "C49 TiSi₂", "structure": "ZrSi₂ type (C49)", "space_group": "Cmcm (63)", "r²SCAN lattice constants, Å": [3.527, 13.514, 3.565], "r²SCAN bulk modulus, GPa": 139, "supercell": "120 sites, at least 13.2 Å from their images", "formation energy, eV per atom": {"r²SCAN": -0.55, "PBEsol": -0.67, "RPBE": -0.52, "optB86b-vdW": -0.57}, "r²SCAN mean Bader charges, e": {"Ti": 1.25, "Si": -0.62}, "r²SCAN chemical potentials, in eV from the pure elements'": {"Ti-rich (where Si vacancies cost nothing)": {"Ti": -0.25, "Si": -0.71}, "Si-rich": {"Ti": -1.66, "Si": 0.0}}}, "sites": {"on the Ti site": {"solution energy, eV": {"against pure Ti": {"r²SCAN": 3.01, "PBEsol": 3.04, "RPBE": 2.77, "optB86b-vdW": 2.84}, "Ti-rich (where Si vacancies cost nothing)": {"r²SCAN": 2.76, "PBEsol": 3.04, "RPBE": 2.58, "optB86b-vdW": 2.84}, "Si-rich": {"r²SCAN": 1.35, "PBEsol": 1.03, "RPBE": 1.2, "optB86b-vdW": 1.15}}, "agreement": "r²SCAN, PBEsol, RPBE and optB86b-vdW put its value against pure Ti from 2.77 to 3.04 eV, a spread of 9% of r²SCAN's value.", "in r²SCAN": {"guest's nearest atoms' distances, Å": {"Si": [2.61, 2.61, 2.61, 2.61, 2.72, 2.72, 2.73, 2.73, 2.77, 2.77], "Ti": [3.26, 3.26]}, "guest's Bader charge, e": 1.65, "guest's Bader volume, Å³": 4.9, "guest's moment, μB": 0.0, "relaxation volume, Å³": 6.0, "those distances in the perfect crystal, Å": {"Si": [2.58, 2.58, 2.58, 2.58, 2.66, 2.66, 2.66, 2.66, 2.81, 2.81], "Ti": [3.31, 3.31]}, "guest's distance from the site, Å": 0.06, "largest move of a host atom, Å": 0.05, "strain energy of the fixed cell, eV": 0.01, "atoms around the guest (x y z from it, Å)": "Si 1.80 0.56 1.81; Si -1.80 0.56 1.81; Si -1.80 0.56 -1.81; Si 1.80 0.56 -1.81; Si 0.00 -2.05 -1.79; Si 0.00 -2.05 1.79; Si 1.78 -2.07 0.00; Si -1.78 -2.07 0.00; Si -1.79 2.11 0.00; Si 1.79 2.12 0.00; Ti 0.00 2.73 1.79; Ti 0.00 2.73 -1.79"}}, "on the Si site": {"solution energy, eV": {"against pure Si": {"r²SCAN": 0.73, "PBEsol": 0.99, "RPBE": 0.73, "optB86b-vdW": 0.74}, "Ti-rich (where Si vacancies cost nothing)": {"r²SCAN": 0.02, "PBEsol": -0.02, "RPBE": 0.04, "optB86b-vdW": -0.11}, "Si-rich": {"r²SCAN": 0.73, "PBEsol": 0.99, "RPBE": 0.73, "optB86b-vdW": 0.74}}, "agreement": "r²SCAN, PBEsol, RPBE and optB86b-vdW put its value against pure Si from 0.73 to 0.99 eV, a spread of 36% of r²SCAN's value.", "in r²SCAN": {"guest's nearest atoms' distances, Å": {"Si": [2.57, 2.57, 2.57, 2.57, 3.03, 3.03, 3.09, 3.09], "Ti": [2.75, 2.75, 2.76, 2.76]}, "guest's Bader charge, e": 1.54, "guest's Bader volume, Å³": 5.2, "guest's moment, μB": 0.0, "relaxation volume, Å³": 5.8, "those distances in the perfect crystal, Å": {"Si": [2.51, 2.51, 2.51, 2.51, 3.13, 3.13, 3.15, 3.15], "Ti": [2.66, 2.66, 2.66, 2.66]}, "guest's distance from the site, Å": 0.01, "largest move of a host atom, Å": 0.1, "strain energy of the fixed cell, eV": 0.01, "atoms around the guest (x y z from it, Å)": "Si 1.81 0.03 1.83; Si 1.81 0.03 -1.83; Si -1.81 0.03 -1.83; Si -1.81 0.03 1.83; Ti 0.00 -2.02 1.87; Ti 0.00 -2.02 -1.87; Ti -1.84 2.06 0.00; Ti 1.84 2.06 0.00; Si -1.71 -2.49 0.00; Si 1.71 -2.50 0.00; Si 0.00 2.54 1.76; Si 0.00 2.54 -1.76", "each Wyckoff site's energy over the lowest, with the quicker settings, eV": [["4c", 0.09], ["4c", 0.0]]}}, "added, as an interstitial": {"solution energy, eV": {"r²SCAN": 4.82, "PBEsol": 4.99, "RPBE": 4.63, "optB86b-vdW": 4.77}, "agreement": "r²SCAN, PBEsol, RPBE and optB86b-vdW put it from 4.63 to 4.99 eV, a spread of 7% of r²SCAN's value.", "in r²SCAN": {"form": "The guest is on a site of Si, 0.58 Å from its centre. An atom of Si (4.3 Å from the guest) lies off the sites, 2.21 Å from an atom of Si.", "guest's nearest atoms' distances, Å": {"Si": [2.42, 2.6, 2.69, 2.69, 2.69, 2.79], "Ti": [2.59, 2.59, 2.7, 2.7]}, "guest's moment, μB": 0.0, "relaxation volume, Å³": 25.5, "atoms around the guest (x y z from it, Å)": "Si 0.00 -1.65 1.77; Ti -1.84 0.04 -1.83; Ti 1.84 0.04 -1.83; Si 0.00 -2.01 -1.65; Si 0.00 2.03 -1.75; Si 1.78 2.02 0.07; Si -1.78 2.02 0.07; Ti -1.84 0.08 1.97; Ti 1.84 0.08 1.97; Si 0.00 2.05 1.88; Ti 1.74 -2.80 0.12; Ti -1.74 -2.80 0.12", "strain energy of the fixed cell, eV": 0.17}}}, "compared": {"Ti-rich (where Si vacancies cost nothing)": {"lowest of these sites": {"r²SCAN": "Si site", "PBEsol": "Si site", "RPBE": "Si site", "optB86b-vdW": "Si site"}, "each route's highest saddle over the guest on its lowest site, or in a pair with a vacancy where that lies lower, eV": {"as an interstitial": {"r²SCAN": 6.13, "PBEsol": 6.29, "RPBE": 5.76, "optB86b-vdW": 6.11}, "by Si vacancies": {"r²SCAN": 0.8, "PBEsol": 0.71, "RPBE": 0.65, "optB86b-vdW": 0.62}}, "such a pair's depth under the lowest site, with its vacancy paid for and with no clusters, eV": {"on Si sites": {"r²SCAN": -0.09, "PBEsol": -0.06, "RPBE": -0.02, "optB86b-vdW": 0.02}}, "lowest of these routes": {"r²SCAN": "by Si vacancies", "PBEsol": "by Si vacancies", "RPBE": "by Si vacancies", "optB86b-vdW": "by Si vacancies"}}, "Si-rich": {"lowest of these sites": {"r²SCAN": "Si site", "PBEsol": "Si site", "RPBE": "Si site", "optB86b-vdW": "Si site"}, "each route's highest saddle over the guest on its lowest site, eV": {"as an interstitial": {"r²SCAN": 5.42, "PBEsol": 5.28, "RPBE": 5.07, "optB86b-vdW": 5.24}, "by Si vacancies": {"r²SCAN": 1.5, "PBEsol": 1.72, "RPBE": 1.34, "optB86b-vdW": 1.44}}, "lowest of these routes": {"r²SCAN": "by Si vacancies", "PBEsol": "by Si vacancies", "RPBE": "by Si vacancies", "optB86b-vdW": "by Si vacancies"}}}, "run_times": ["r²SCAN relaxation of the perfect supercell, in our DFT code (120 atoms): 64 s on 16 vCPUs (AMD EPYC).", "r²SCAN single points at the full cutoff, on the fine mesh with a search for lower electronic states, and on the coarse mesh, in our DFT code, 12 runs (120 to 121 atoms): 25 to 37 s each on one H100.", "single points in PBEsol, RPBE, optB86b-vdW, in our DFT code, 4 runs (120 to 121 atoms): 10 to 44 s each on one H100.", "relaxations of a reference crystal or molecule in each functional, in our DFT code, 8 runs (2 to 8 atoms): 5 to 69 s each on 8 vCPUs (AMD EPYC).", "a search for single sites' forms with the learned potential PET-OMat-S 1.0, which only proposes structures, 2 runs (120 atoms): 52 to 109 s each on 4 vCPUs (AMD EPYC).", "r²SCAN relaxations of one site, in our DFT code, 2 runs (120 atoms): 69 to 143 s each on 8 vCPUs (AMD EPYC 9755, Intel Xeon 6975P-C).", "a search for forms and paths with the learned potential PET-OMat-S 1.0, which only proposes structures (121 atoms): 929 s on 8 vCPUs (AMD EPYC).", "a stretch of the search for the lowest path, which is many r²SCAN relaxations and elastic bands, in our DFT code (121 atoms): 396 s on one H100."]}